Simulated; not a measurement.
{"property": "hyperfine couplings of a paramagnetic defect, as ESR and ENDOR would see them", "host": "tetragonal SrTiO₃", "formula": "SrTiO3", "defect": "Co on a site of Ti", "symbol": "Co_Ti", "charge": 1, "spin_S": "1", "method": "Every coupling is calculated by DFT, and not measured, in the plane-wave PAW program VASP 6.6.1 (a patched build), with the tensors as in Szász, Hornos, Marsman and Gali (Phys. Rev. B 88, 075202). Each is under its method's name: the screened hybrid HSE06; DD-PBE0, an unscreened hybrid with a share of 1/ε∞ = 0.177 of exact exchange (with ε∞ from r²SCAN in our DFT code); the meta-GGA r²SCAN; or the GGA PBEsol. With less exact exchange a trapped carrier tends to spread further. The cell has 130 sites, on r²SCAN's lattice from our DFT code, with the Γ point alone, a cutoff of 400 eV and the PAW files Co_pv, O, Sr_sv_GW and Ti_sv. The starting structure and the spin came from an earlier search over sites, shapes and spins, in r²SCAN and HSE06 in our DFT code. HSE06 relaxed it at that spin, aiming at forces under 0.05 eV/Å. Each method was then made self-consistent at that one structure and spin, from HSE06's orbitals. The contact term includes VASP's perturbative term for the core's polarisation at Co, O and Ti, which VASP finds with a GGA's potential in every method. It leaves out the frozen core's polarisation at Sr. No zero-field splitting is given, since this method can't give one for spins on heavier atoms or on separate anions. The calculation is scalar-relativistic, with no spin–orbit coupling, and so has no g shift and no orbital term. It has no vibrations either. Nuclear spins, moments and abundances are from EasySpin's table, after Stone (IAEA INDC(NDS)-0658 and 0650).", "lab_check": "For transition-metal guests' own nuclei, the method missed its check against 28 measured couplings: HSE06's median error in a coupling's size was 39%, with 8 within 30%. DD-PBE0's was 39%, r²SCAN's 51% and PBEsol's 48%. Even the 16 d³ and d⁵ ions of V to Fe, which have little orbital moment, were all too small in size in HSE06, by 30 to 57%. The 5 d⁷ and d⁸ ions of Co, Ni and Cu, whose orbital term is left out, were all too large, by 15 to 216%. For nuclei other than transition-metal guests' own, the method passed its check against 73 measured couplings of 45 centres: HSE06's median error in a coupling's size was 7%, with 65 within 30%. DD-PBE0's was 7%, r²SCAN's 10% and PBEsol's 19%. HSE06's median error in 16 measured quadrupole couplings' sizes was 8%, and 58 of 71 centres had the point group of their source's model. Signs weren't checked, and many of the measured values were read from abstracts or from others' tables. Another 8 measured centres have no finished calculation.", "known_error": "In tests in HSE06 on a few centres, the largest coupling of the atom with the most spin changed by up to 7% in a cell twice as large (5 centres, in SiC, AlN, Si₃N₄ and HfO₂), by up to 3% with a higher cutoff and finer grids (9 centres), and by under 1% when relaxed further (10). In the first two of those tests, weaker couplings changed by up to 11% and 6%. All of those were at the Γ point. For five more centres in smaller cells of InGaZnO₄, In₂O₃ and ZnO, three of them at a mean-value point, the higher cutoff and finer grids changed none by over 4%. In narrower gaps the spin reaches further, and the errors are larger: for Se⁺ in Si, in PBEsol, 512 sites on a mesh changed the nearest Si's coupling by about 20%, and a weaker one by over a factor of two. Each PAW file was tested on a few small radicals or free ions, against all-electron X2C in PySCF in the same functional, with the coupling's operator by our own code. Each isotope below has VASP's error in a for the worst test with s-like spin, and for the worst with pure p or d spin, whose a comes from polarisation alone, where there was such a test. Those errors are percentages of the all-electron HSE06 value, and a positive one lies on the side away from zero. With p or d spin, much of r²SCAN's and PBEsol's difference from HSE06 in a is this error in the core's treatment, so b and the atoms' spins compare the functionals more fairly. The field gradients weren't tested in that way. Quadrupole couplings of B, Zn, Ga, Ge and In may be somewhat off. Searching 47 defects again, with three times the random moves, found a state that was over 0.1 eV lower at 5 of their 154 stable charges (3%), all in oxides.", "definitions": "Couplings are for H = S·A·I, with the state's whole spin S, and include the sign of the isotope's magnetic moment. The isotropic part a is the contact term. The axial part b is half of the dipolar principal value of largest size, so an axial tensor has a + 2b along its axis and a − b across it. At g = 2, 28.0 MHz splits a line by 1 mT. Vzz is the electric field gradient's principal value of largest size, and η is |Vxx − Vyy|/|Vzz|. In the methods other than HSE06, b and Vzz are from the principal values whose axes lie nearest to HSE06's. An atom's spin is the net spin, in electrons, of all the space that is nearer to it than to any other atom, so a vacancy's is shared among its neighbours. The parts by angular momentum are those within its PAW sphere, which misses much of a diffuse orbital and can take in some of a neighbour's. Places are in Å from the defect's middle. They and the axes are in the Cartesian frame of the primitive cell below. A small v is a vacancy.", "notes": ["The search met a lower state, at this charge or another, in which the host had rearranged further or another defect had formed. That state wasn't taken as a start.", "Spin lies in the d shell of Co. Except in high-spin d⁵ and octahedral d³, the missing orbital term can change its couplings by up to a factor of three, or even their sign.", "A list of an atom's neighbours stops at twelve, so more can lie within its range of lengths.", "In the search for starts, HSE06's perfect cell of this host gained energy by distorting, so some of the distortion here may be the host's own."], "structure_in_HSE06": {"in_words": "One Co lies on a 6-fold site of Ti, with 6 O at 1.75 to 1.99 Å.", "atoms_as_element_x_y_z_spin": ["Co 0.00 0.00 0.00 1.79", "O -1.17 1.30 -0.03 0.28", "O 1.25 -1.24 -0.07 0.25", "O 0.01 -0.03 1.85 -0.14", "O -1.35 -1.28 -0.06 -0.13", "O 1.44 1.37 0.00 -0.03", "O 0.03 0.05 -1.99 -0.02", "Sr 2.71 0.02 -1.93 0.00", "Sr -0.03 -2.73 -1.91 0.00", "Sr 2.69 0.00 1.96 0.00", "Sr -2.71 -0.01 1.96 0.00", "Sr -2.74 -0.01 -1.92 0.00", "Sr -0.01 -2.72 1.95 0.00", "Sr -0.03 2.72 1.96 0.00", "Sr -0.02 2.75 -1.94 0.00"]}, "spin_on_all_atoms_by_element": {"HSE06": {"Co": 1.79, "O": 0.2, "Sr": 0.02, "Ti": 0.0}, "DD-PBE0": {"Co": 1.55, "O": 0.45, "Sr": 0.02, "Ti": -0.01}, "r²SCAN": {"Co": 1.4, "O": 0.61, "Sr": 0.01, "Ti": -0.02}, "PBEsol": {"Co": 1.21, "O": 0.8, "Sr": 0.02, "Ti": -0.03}}, "isotopes": {"⁵⁹Co": {"I": "7/2", "γ/2π_MHz/T": 10.077, "Q_barn": 0.42, "natural_abundance_percent": 100.0, "tests_on_radicals": {"with pure d spin": {"all_electron_a_in_HSE06_MHz": -307, "VASP's_error_percent": {"HSE06": 6, "r²SCAN": 34, "PBEsol": 7}}}}, "¹⁷O": {"I": "5/2", "γ/2π_MHz/T": -5.774, "Q_barn": -0.0256, "natural_abundance_percent": 0.038, "tests_on_radicals": {"with s-like spin": {"all_electron_a_in_HSE06_MHz": -275, "VASP's_error_percent": {"HSE06": 3, "r²SCAN": 15, "PBEsol": 6}}, "with pure p spin": {"all_electron_a_in_HSE06_MHz": -58.8, "VASP's_error_percent": {"HSE06": 5, "r²SCAN": 69, "PBEsol": 19}}, "VASP's_error_in_b_in_HSE06_percent": 2}}, "⁸⁷Sr": {"I": "9/2", "γ/2π_MHz/T": -1.851, "Q_barn": 0.305, "natural_abundance_percent": 7.0, "tests_on_radicals": {"with s-like spin": {"all_electron_a_in_HSE06_MHz": -405, "VASP's_error_percent": {"HSE06": -2, "r²SCAN": 24, "PBEsol": -1}}, "VASP's_error_in_b_in_HSE06_percent": 8}}, "⁴⁷Ti": {"I": "5/2", "γ/2π_MHz/T": -2.404, "Q_barn": 0.302, "natural_abundance_percent": 7.44, "tests_on_radicals": {"with pure d spin": {"all_electron_a_in_HSE06_MHz": 54.8, "VASP's_error_percent": {"HSE06": 21, "r²SCAN": -7}}, "with s-like spin": {"all_electron_a_in_HSE06_MHz": -40.1, "VASP's_error_percent": {"HSE06": -18, "r²SCAN": 28, "PBEsol": -20}}, "VASP's_error_in_b_in_HSE06_percent": 6}}}, "about_the_shells": "No symmetry was imposed on the runs. The approximate point group has those of the crystal's operations that keep the nearby atoms within 0.07 Å (0.2 Å in a flexible network, if its bonds match), and the main spins and their couplings within 15%, in HSE06 or on a mesh if one was run. Spins and tensors are averaged over it, since the supercell and its k-point often have less symmetry than the defect. Where they split like nuclei by more than that, the group found is too low. A shell is the nuclei of one element that lie about as far from the defect's middle and whose principal values match within about 5% of the largest, by symmetry or by chance. Its values are their mean, and its place, neighbours and axis are those of one of them. Only the defect's own atoms, those with the most spin and the most strongly coupled are given, and none that lies nearly as close to the defect's image in the next cell. The values are for one frozen structure, whose spin can be gathered on fewer atoms than ESR finds. A real centre that hops or tunnels between like distortions shows their average, and one on another of the host's sites may differ.", "approximate_point_group": "C1", "shells": [{"nucleus": "⁵⁹Co", "count": 1, "role": "the defect's own and the one with the most spin in HSE06", "place_Å": "0.00 0.00 0.00", "neighbours": "6 O at 1.75 to 1.99 Å", "spin_on_each_atom": {"HSE06": 1.786, "DD-PBE0": 1.552, "r²SCAN": 1.4, "PBEsol": 1.21}, "spin_in_its_sphere_in_HSE06": {"s": 0.009, "p": 0.011, "d": 1.732}, "isotropic_a_MHz": {"HSE06": -87.5, "DD-PBE0": -92.6, "r²SCAN": -88.6, "PBEsol": -87.5}, "core's_part_of_a_in_HSE06_MHz": -230, "axial_b_MHz": {"HSE06": 66.9, "DD-PBE0": 65.9, "r²SCAN": 59.1, "PBEsol": 60.0}, "principal_values_in_HSE06_MHz": [-156, -152, 46.2], "axis_of_b_in_HSE06": "-0.69 0.73 0.01", "quadrupole_coupling_eQVzz/h_MHz": {"HSE06": 84.2, "DD-PBE0": 72.5, "r²SCAN": 57.7, "PBEsol": 45.8}, "η_in_HSE06": 0.15}, {"nucleus": "¹⁷O", "count": 1, "place_Å": "-1.17 1.30 -0.03", "from_the_nearest_atom_with_the_most_spin_Å": 1.75, "neighbours": "1 Co at 1.75 Å, 1 Ti at 2.27 Å and 4 Sr at 2.66 to 2.83 Å", "spin_on_each_atom": {"HSE06": 0.276, "DD-PBE0": 0.32, "r²SCAN": 0.339, "PBEsol": 0.357}, "spin_in_its_sphere_in_HSE06": {"s": 0.005, "p": 0.225}, "isotropic_a_MHz": {"HSE06": -14.8, "DD-PBE0": -12.1, "r²SCAN": -19.5, "PBEsol": -6.9}, "core's_part_of_a_in_HSE06_MHz": 19.0, "axial_b_MHz": {"HSE06": 14.8, "DD-PBE0": 15.0, "r²SCAN": 14.1, "PBEsol": 14.3}, "principal_values_in_HSE06_MHz": [-29.6, -29.4, 14.7], "axis_of_b_in_HSE06": "-0.56 0.82 -0.15", "quadrupole_coupling_eQVzz/h_MHz": {"HSE06": -5.32, "DD-PBE0": -4.71, "r²SCAN": -4.41, "PBEsol": -3.83}, "η_in_HSE06": 0.05}, {"nucleus": "¹⁷O", "count": 1, "place_Å": "1.25 -1.24 -0.07", "from_the_nearest_atom_with_the_most_spin_Å": 1.76, "neighbours": "1 Co at 1.76 Å, 1 Ti at 2.25 Å and 4 Sr at 2.68 to 2.81 Å", "spin_on_each_atom": {"HSE06": 0.255, "DD-PBE0": 0.298, "r²SCAN": 0.32, "PBEsol": 0.338}, "spin_in_its_sphere_in_HSE06": {"s": 0.005, "p": 0.207}, "isotropic_a_MHz": {"HSE06": -13.8, "DD-PBE0": -11.4, "r²SCAN": -18.4, "PBEsol": -6.37}, "core's_part_of_a_in_HSE06_MHz": 17.5, "axial_b_MHz": {"HSE06": 14.1, "DD-PBE0": 14.3, "r²SCAN": 13.5, "PBEsol": 13.6}, "principal_values_in_HSE06_MHz": [-29.2, -26.7, 14.4], "axis_of_b_in_HSE06": "0.79 -0.59 -0.18", "quadrupole_coupling_eQVzz/h_MHz": {"HSE06": -5.49, "DD-PBE0": -4.89, "r²SCAN": -4.56, "PBEsol": -3.99}, "η_in_HSE06": 0.06}, {"nucleus": "¹⁷O", "count": 1, "place_Å": "0.01 -0.03 1.85", "from_the_nearest_atom_with_the_most_spin_Å": 1.85, "neighbours": "1 Co at 1.85 Å, 1 Ti at 2.14 Å and 4 Sr at 2.69 to 2.76 Å", "spin_on_each_atom": {"HSE06": -0.135, "DD-PBE0": -0.076, "r²SCAN": -0.04, "PBEsol": -0.007}, "spin_in_its_sphere_in_HSE06": {"s": -0.001, "p": -0.119}, "isotropic_a_MHz": {"HSE06": -3.58, "DD-PBE0": -3.15, "r²SCAN": -0.77, "PBEsol": -2.07}, "core's_part_of_a_in_HSE06_MHz": -9.5, "axial_b_MHz": {"HSE06": 12.5, "DD-PBE0": 8.29, "r²SCAN": 6.0, "PBEsol": 3.62}, "principal_values_in_HSE06_MHz": [21.4, -19.4, -12.7], "axis_of_b_in_HSE06": "0.13 0.07 0.99", "quadrupole_coupling_eQVzz/h_MHz": {"HSE06": -10.9, "DD-PBE0": -10.2, "r²SCAN": -9.47, "PBEsol": -8.79}, "η_in_HSE06": 0.06}, {"nucleus": "¹⁷O", "count": 1, "place_Å": "-1.35 -1.28 -0.06", "from_the_nearest_atom_with_the_most_spin_Å": 1.86, "neighbours": "1 Co at 1.86 Å, 1 Ti at 2.11 Å and 3 Sr at 2.65 to 2.75 Å", "spin_on_each_atom": {"HSE06": -0.128, "DD-PBE0": -0.075, "r²SCAN": -0.043, "PBEsol": -0.014}, "spin_in_its_sphere_in_HSE06": {"s": -0.001, "p": -0.113}, "isotropic_a_MHz": {"HSE06": -3.06, "DD-PBE0": -2.71, "r²SCAN": -0.31, "PBEsol": -1.8}, "core's_part_of_a_in_HSE06_MHz": -9.01, "axial_b_MHz": {"HSE06": 11.6, "DD-PBE0": 7.69, "r²SCAN": 5.55, "PBEsol": 3.23}, "principal_values_in_HSE06_MHz": [20.2, -17.5, -11.8], "axis_of_b_in_HSE06": "0.73 0.65 0.22", "quadrupole_coupling_eQVzz/h_MHz": {"HSE06": -10.5, "DD-PBE0": -9.87, "r²SCAN": -9.21, "PBEsol": -8.59}, "η_in_HSE06": 0.05}, {"nucleus": "¹⁷O", "count": 1, "place_Å": "0.03 0.05 -1.99", "from_the_nearest_atom_with_the_most_spin_Å": 1.99, "neighbours": "1 Ti at 1.88 Å, 1 Co at 1.99 Å and 3 Sr at 2.68 to 2.77 Å", "spin_on_each_atom": {"HSE06": -0.019, "DD-PBE0": -0.02, "r²SCAN": -0.019, "PBEsol": -0.014}, "spin_in_its_sphere_in_HSE06": {"s": 0.001, "p": -0.016}, "isotropic_a_MHz": {"HSE06": -6.51, "DD-PBE0": -3.37, "r²SCAN": -1.27, "PBEsol": -0.91}, "core's_part_of_a_in_HSE06_MHz": -1.28, "axial_b_MHz": {"HSE06": 0.53, "DD-PBE0": 0.58, "r²SCAN": 0.59, "PBEsol": 0.36}, "principal_values_in_HSE06_MHz": [-7.27, -6.8, -5.46], "axis_of_b_in_HSE06": "-0.28 -0.45 0.85", "quadrupole_coupling_eQVzz/h_MHz": {"HSE06": -4.82, "DD-PBE0": -4.77, "r²SCAN": -4.66, "PBEsol": -4.24}, "η_in_HSE06": 0.03}, {"nucleus": "⁸⁷Sr", "count": 3, "place_Å": "-0.03 -2.73 -1.91", "from_the_nearest_atom_with_the_most_spin_Å": 3.33, "neighbours": "12 O at 2.66 to 2.87 Å", "spin_on_each_atom": {"HSE06": 0.002, "DD-PBE0": 0.002, "r²SCAN": 0.002, "PBEsol": 0.003}, "spin_in_its_sphere_in_HSE06": {"s": 0.001, "p": 0.001, "d": 0.001}, "isotropic_a_MHz": {"HSE06": -0.91, "DD-PBE0": -0.91, "r²SCAN": -1.27, "PBEsol": -0.99}, "axial_b_MHz": {"HSE06": -0.25, "DD-PBE0": -0.28, "r²SCAN": -0.29, "PBEsol": -0.31}, "principal_values_in_HSE06_MHz": [-1.41, -0.68, -0.65], "axis_of_b_in_HSE06": "0.22 0.67 0.71", "η_in_HSE06": 0.72}, {"nucleus": "⁴⁷Ti", "count": 1, "place_Å": "-2.78 -2.82 0.05", "from_the_nearest_atom_with_the_most_spin_Å": 3.96, "neighbours": "6 O at 1.84 to 2.11 Å", "spin_on_each_atom": {"HSE06": -0.001, "DD-PBE0": -0.001, "r²SCAN": -0.001, "PBEsol": -0.002}, "spin_in_its_sphere_in_HSE06": {"p": -0.003, "d": 0.003}, "isotropic_a_MHz": {"HSE06": 0.15, "DD-PBE0": 0.11, "r²SCAN": 0.07, "PBEsol": 0.0}, "core's_part_of_a_in_HSE06_MHz": 0.04, "axial_b_MHz": {"HSE06": 0.42, "DD-PBE0": 0.28, "r²SCAN": 0.2, "PBEsol": 0.11}, "principal_values_in_HSE06_MHz": [1.0, -0.29, -0.27], "axis_of_b_in_HSE06": "0.71 0.70 0.02", "quadrupole_coupling_eQVzz/h_MHz": {"HSE06": 16.6, "DD-PBE0": 15.4, "r²SCAN": 14.8, "PBEsol": 13.7}, "η_in_HSE06": 0.15}], "agreement_between_methods": {"about": "Each is against HSE06. The overlap is 1 − Σ|s − s′|/Σ(|s| + |s′|) over all atoms, and is 1 where their spins are the same. The counts and the mean are over the shells above that have a principal value of 5 MHz or more in HSE06, and the mean is of the changes' sizes, in the principal value whose axis lies nearest to that of HSE06's largest.", "DD-PBE0": {"overlap_of_the_atoms'_spins": 0.91, "shells_with_the_same_sign_of_a": "6 of 6", "same_strongest_shell": true, "mean_change_in_the_largest_principal_value_percent": 22}, "r²SCAN": {"overlap_of_the_atoms'_spins": 0.84, "shells_with_the_same_sign_of_a": "6 of 6", "same_strongest_shell": true, "mean_change_in_the_largest_principal_value_percent": 34}, "PBEsol": {"overlap_of_the_atoms'_spins": 0.76, "shells_with_the_same_sign_of_a": "6 of 6", "same_strongest_shell": true, "mean_change_in_the_largest_principal_value_percent": 48}}, "host_crystal": {"space_group": "I4/mcm", "primitive_cell_Å": ["-5.5178 0.0000 0.0000", "0.0000 -5.5178 0.0000", "2.7589 2.7589 3.9129"], "supercell_matrix": [[-2, 1, 0], [-1, -1, 1], [2, 1, 3]], "nearest_image_Å": 12.3}, "run_times": ["a rough start in PBEsol or PBEsol+U, an HSE06 relaxation, and the couplings in HSE06 and then in the three other methods, in VASP (130 atoms): 12,590 s on 16 vCPUs (AMD EPYC)."]}